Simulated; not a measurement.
{"formula": "La4ScMg3", "space_group": "P4/mmm", "property": "Bader charges", "method": {"name": "r²SCAN, with Bader's analysis of the density", "program": "our DFT code", "known_error": "In our tests on over 100 crystals, our DFT code's and VASP's mean charges of an element differed by 0.01 e in the median, and by about 0.3 e at most, in perchlorates, where our DFT code's match a calculation with all the electrons."}, "notes": ["Sites are numbered by element in the order of the structure's list, and are given only where an element's atoms differ by 0.05 e or more.", "A Bader charge is not an oxidation state: in a salt it's usually smaller, and in an alloy it also counts how the atoms share the space.", "Our own script averages the atoms' charges, and gives any maximum of the density on a bond between two like atoms of a non-metal or metalloid to those atoms.", "Electrons between the atoms, as in an electride, count as an atom's unless the density has a maximum there."], "values": {"mean_charges_e": {"La": 0.56, "Sc": -0.53, "Mg": -0.58}, "charges_of_unlike_sites_e": {"La1": 0.49, "La2": 0.64, "Mg1": -0.64, "Mg2": -0.55}, "mean_basin_volumes_Å3": {"La": 32.8, "Sc": 32.8, "Mg": 29.3}}, "structure": {"cell": {"a": 3.954, "c": 16.114}, "sites": [["La", "2g", 0, 0, 0.1272], ["La", "2g", 0, 0, 0.3746], ["Sc", "1c", 0.5, 0.5, 0], ["Mg", "1d", 0.5, 0.5, 0.5], ["Mg", "2h", 0.5, 0.5, 0.2491]], "relaxed_in": "r²SCAN", "starting_structure": "a calculated one from the Alexandria database"}, "ground_state": {"method": "r²SCAN", "program": "our DFT code", "energy_above_hull_meV_per_atom": 33, "magnetic_order": "none"}, "run_times": {"this_property": ["Our DFT code, r²SCAN single point with Bader charges (8 atoms, 324 k-points): 23 s on 4 vCPUs (AMD EPYC)."]}}